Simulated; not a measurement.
{"formula": "LiHg2IO6", "space_group": "R-3", "property": "band gap", "method": {"name": "HSE06, without phonons or spin–orbit coupling, but for the values that name the coupling", "program": "dft", "known_error": "In our tests on 150 semiconductors to which it gave 1 to 4 eV, HSE06 missed the measured gap by 0.3 eV on average, and was up to about 1 eV too narrow in ionic ones."}, "notes": ["The change that spin–orbit coupling makes to the gap is from HSE06 made self-consistent with it.", "In our tests on 16 gaps under 4 eV, HSE06 with the coupling was 0.2 eV narrower than measured on average, and it can be 1 eV narrower in an ionic crystal."], "values": {"band_gap_eV": 2.18, "gap_type": "direct", "valence_top_at": "Γ", "conduction_bottom_at": "Γ", "least_direct_gap_eV": 2.18, "band_gap_with_spin_orbit_eV": 2.1, "least_direct_gap_with_spin_orbit_eV": 2.1}, "structure": {"cell": {"a": 5.523, "c": 13.761}, "sites": [["Li", "3a", 0, 0, 0], ["Hg", "6c", 0, 0, 0.2506], ["I", "3b", 0, 0, 0.5], ["O", "18f", 0.0301, 0.418, 0.2462]], "relaxed_in": "r²SCAN", "starting_structure": "a calculated one from the Alexandria database"}, "ground_state": {"method": "r²SCAN", "program": "dft", "energy_above_hull_meV_per_atom": 0, "band_gap_eV": 1.15, "band_gap_with_spin_orbit_eV": 1.06, "magnetic_order": "none"}, "run_times": {"this_property": ["HSE06 single point with band energies (10 atoms, 5×5×5 k-mesh, bands at 3 k-points): 25 s on 16 vCPUs (Intel Xeon).", "HSE06 single point (10 atoms, 3×3×3 k-mesh): 10 s on 16 vCPUs (Intel Xeon).", "HSE06+SOC single point (10 atoms, 3×3×3 k-mesh): 21 s on 16 vCPUs (Intel Xeon).", "Together these used 15 vCPU-minutes."]}}